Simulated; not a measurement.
{"formula": "CsSbS2", "space_group": "P2_1/c", "property": "lattice thermal conductivity", "of": {"temperature_K": 600}, "method": {"name": "the phonons' Boltzmann equation with three-phonon, four-phonon and isotope scattering, and wave-like tunnelling between branches, on forces from r²SCAN+rVV10", "program": "The DFT code, phono3py 4.13 and FourPhonon 1.3, with our own scripts for the force constants", "known_error": "In our tests near 300 K, some in PBEsol, crystals that were too anharmonic for this method or had imaginary modes came out at 0.3 to 4 times the measured value."}, "notes": ["An element's sites are numbered in the order in which the structure lists them.", "Wavevectors q are in the reciprocal axes of the conventional cell.", "The values leave out spin–orbit coupling.", "The remaining notes are on the crystal's structure and ground state.", "The gap in r²SCAN+rVV10 is typically 20 to 30% too narrow, by our tests."], "caution": "Some of these results are doubtful; see the notes after them.", "values": {"conductivity_W_per_m_K": null}, "structure": {"cell": {"a": 7.539, "b": 9.802, "c": 7.121, "beta": 102.32}, "sites": [["Cs", "4e", 0.1564, 0.0688, 0.2896], ["Sb", "4e", 0.4059, 0.6675, 0.3617], ["S", "4e", 0.1849, 0.7452, 0.547], ["S", "4e", 0.3174, 0.0655, 0.8019]], "relaxed_in": "r²SCAN+rVV10", "starting_structure": "a measured one from the Crystallography Open Database"}, "ground_state": {"method": "r²SCAN+rVV10", "program": "dft", "energy_above_hull_meV_per_atom": 0, "magnetic_order": "none"}, "notes_on_the_results": {"notes": ["The conductivity isn't settled, since at 600 K the calculated widths of its phonons are on average 22.7% of their frequencies, counting none as over 100%, and we trust this perturbation theory only up to 8%. Without four-phonon scattering, whose calculated rates are unsure once they are so high, the mean width would be 12.6%. The fitted force constants give no imaginary phonon.", "The solution itself came to 0.31 W/(m K), as a mean over directions. That and the figures below may be far off, and count as no values. In our tests, crystals that were too anharmonic mostly came out at 0.4 to 0.9 times their measured conductivities, but CuI at 4 times. The force constants were fitted to the forces in 86 randomly displaced supercells, with Born charges found by perturbation theory with r²SCAN.", "By direction, the solution came to 0.21 W/(m K) along a, 0.34 along b and 0.36 along c.", "The heat capacity is 1.27 MJ/(m³ K). In displacements as large as classical thermal motion's, the cubic forces are 30% of the harmonic ones. The strongest bonds set that figure, which says little of a loosely held atom. Over all the modes, most of which carry little heat, the phonons' widths are on average 22.7% of their frequencies, and would be 12.6% without four-phonon scattering. Four-phonon collisions make 37% of the scattering of those that carry the heat.", "Half of the heat is carried by phonons below 24 cm⁻¹, and nine tenths below 177, in a spectrum that reaches 372 and whose widest gap runs from 188 to 221. Half is carried by free paths of over 1.8 nm, in modes that hold 0.77% of the heat capacity. Half is carried by phonons that are faster than 1.5 km/s, and half by those that live longer than 1.2 ps. These medians follow whichever modes still carry the heat, so more scattering can raise them.", "By frequency, in steps of 50 cm⁻¹ from zero, the shares of the heat are 71, 13, 3, 3, 4 and 2%, with 4% above 300. By branch, counted from the lowest at each wavevector, the first 6 carry 18, 28, 16, 2, 2 and 2%, and the other 42 together 33%.", "These are the 8 modes with the largest shares of the heat on this mesh of 441 wavevectors, each with its number of equivalent wavevectors, its frequency, speed and lifetime, and their joint share: branch 2 at q = (1/7, 0, 0), ×2, 11 cm⁻¹, 2.6 km/s, 8.5 ps, 5.3%; branch 2 at q = (0, 1/7, 1/9), ×4, 14 cm⁻¹, 1.8 km/s, 6.1 ps, 2.5%; branch 3 at q = (0, 0, 1/9), ×2, 20 cm⁻¹, 3.6 km/s, 2.6 ps, 2.3%; branch 3 at q = (0, 1/7, 0), ×2, 14 cm⁻¹, 2.9 km/s, 4.2 ps, 2.3%; branch 2 at q = (0, 1/7, 0), ×2, 9 cm⁻¹, 1.8 km/s, 11 ps, 2.2%; branch 1 at q = (1/7, 0, −1/9), ×2, 11 cm⁻¹, 2.3 km/s, 5.3 ps, 2.2%; branch 3 at q = (1/7, 1/7, 0), ×4, 21 cm⁻¹, 2.6 km/s, 2.3 ps, 2.1%; branch 2 at q = (1/7, 1/7, 0), ×4, 14 cm⁻¹, 1.8 km/s, 4.6 ps, 2.0%. The modes nearest Γ also stand for the longer waves that the mesh misses, so their shares, and those of the lowest frequencies, depend on the mesh. The four-phonon rates are sampled at random, so the lifetime and share of a mode that is scattered mostly that way can be far off.", "It would be 21% higher without four-phonon scattering, the same with one isotope of each element, and the same by relaxation times, which treat every collision as resisting the flow. Tunnelling between modes gives 71% of it, or 0.22 W/(m K), which is left out of the shares of the heat above. Our own correction for the longest sound waves, which phono3py's mesh samples poorly, gives 4% of the conductivity. In grains of 100 nm, whose walls scatter every phonon, it is 0.30 W/(m K), or 97% as much. That includes 0.22 W/(m K) of tunnelling, which was calculated again with the walls' scattering added to the modes' widths. Of the heat in those grains, tunnelling aside, half is carried below 24 cm⁻¹ and nine tenths below 224, and the lowest three branches carry 59%. With tunnelling, the conductivity within such a grain is 0.21 W/(m K) along a, 0.34 along b and 0.35 along c. Tunnelling isn't calculated again for the mean values without four-phonon scattering and with one isotope of each element, but is held at 0.22 W/(m K).", "By the fitted force constants, the lowest optical mode at Γ is 35 cm⁻¹, with 42% of its kinetic energy on S (36% on S2), 40% on Sb and 18% on Cs; and the lowest mode of the waves that double the cell, at q = (0, 1/2, 0), is 25 cm⁻¹, moving the atoms mostly along a, with 49% of its kinetic energy on Cs, 35% on Sb and 17% on S (10% on S1). Under 40 cm⁻¹ the fit can be off by tens of cm⁻¹, and can hide a weak instability. A mode can be low because its atoms are heavy, so these shares needn't show which atom is held most loosely.", "At 600 K its phonons are strongly damped. Heat then also shifts their frequencies, which is left out, and can change the value by a third or more.", "A separate calculation of its harmonic spectrum, by frozen waves, found no imaginary mode at its own wavevectors."]}, "run_times": {"this_property": ["Drawing of randomly displaced supercells: 1 s on 4 vCPUs (AMD EPYC).", "r²SCAN+rVV10 single point, 90 runs: from 7 s (48 atoms, 6 k-points) to 37 s (80 atoms, 2×2×2 k-mesh) on 16 vCPUs, summing to 24 min.", "r²SCAN DFPT permittivity and Born charges with their ground state (16 atoms, 36 k-points, further k-points of its own for the field's response): 23 s on 16 vCPUs (Intel Xeon).", "phono3py and FourPhonon, phonon Boltzmann transport with three-phonon scattering and randomly sampled four-phonon processes, after a fit of force constants to given forces (16 atoms, 441 three-phonon q-points): 4.1 min on 16 vCPUs (Intel Xeon).", "Together these used 7.6 vCPU-hours."]}}